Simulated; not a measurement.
{"formula": "Ba2MnScO6", "space_group": "Fm-3m", "property": "plasma frequency and Fermi velocity", "method": {"name": "r²SCAN+U (U = 1.7 eV on Mn)", "program": "The DFT code and BoltzTraP2 26.3.1", "known_error": "In our tests on 28 metals, its plasma frequencies missed the measured ones by 13% in the median and were mostly too high, most of all in the magnets Fe and FeSn, at 1.7 and 2.6 times the measured."}, "notes": ["BoltzTraP2 interpolated the bands from 145 irreducible k-points. The sums over the Fermi surface are at 300 K, without spin–orbit coupling. The plasma frequency is Drude's, unscreened. All electrons are taken to have one mean free path λ, which isn't calculated. Correlations that make electrons heavier are left out.", "These figures depend on the U, and this method can leave a real Mott insulator metallic.", "These are the figures of the magnetic order that is given, and can change much with that order.", "The remaining notes are on the crystal's structure and ground state.", "r²SCAN+U can choose the wrong magnetic order, or give one to a crystal that really has none."], "caution": "The crystal's structure or ground state is in some doubt; see the notes after the results.", "values": {"plasma_frequency_eV": 2.01, "rms_fermi_velocity_1e5_m_per_s": 2.3, "resistivity_times_mean_free_path_1e-16_ohm_m2": 29.0, "spin_polarisation_of_current_percent": -100}, "structure": {"cell": {"a": 8.063}, "sites": [["Ba", "8c", 0.25, 0.25, 0.25], ["Mn", "4a", 0, 0, 0], ["Sc", "4b", 0.5, 0.5, 0.5], ["O", "24e", 0.2381, 0, 0]], "relaxed_in": "r²SCAN+U (U = 1.7 eV on Mn)", "starting_structure": "a calculated one from the Alexandria database"}, "ground_state": {"method": "r²SCAN+U", "program": "dft", "energy_above_hull_meV_per_atom": 37, "magnetic_order": "ferromagnetic"}, "notes_on_the_results": {"notes": ["The mean plasma frequency is 0.00 eV for the majority spin and 2.01 eV for the minority spin, which add in squares. In these sums the two spins have 0.00 and 0.38 states per eV and atom. With one relaxation time, the current's spin polarisation is 100%, in favour of the minority spin.", "The remaining notes are on the crystal's structure and ground state.", "The Mn ions lie on a symmetry axis and, by a rough count from the net moment, may have their d level partly filled. Uniform strains that split it led to no clearly lower state, but no run started from a Jahn–Teller distortion that alternates from ion to ion. So r²SCAN+U could have missed a gap that needs such a distortion, or an order of the orbitals or charges.", "The crystal comes out as a metal with its U, which suits insulators: a U favours moments, and an order of charges or orbitals that would open a gap can be missed."]}, "run_times": {"this_property": ["r²SCAN+U single point with band energies, 5 runs (10 atoms, 1,024 k-points, spin-polarised): from 13 s (bands at 72 k-points) to 47 s (bands at 320 k-points) on 16 vCPUs (Intel Xeon), summing to 2.2 min.", "BoltzTraP2, band interpolation and Boltzmann transport, 3 runs (10 atoms, 12 bands): from 5 s (29 irreducible k-points) to 7 s (145 irreducible k-points) on 4 vCPUs (AMD EPYC), summing to 18 s.", "Together these used 36 vCPU-minutes."]}}